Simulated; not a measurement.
{"formula": "YPtSn3", "space_group": "I4mm", "property": "Mössbauer parameters", "of": {"nucleus": "119Sn"}, "method": {"name": "r²SCAN", "program": "dft", "known_error": "In our tests its isomer shifts missed 27 measured ones by 0.12 mm/s on average, and its splittings were typically a quarter off, and too large for tin(II)."}, "notes": ["The parameters are for atoms at rest. Velocities are for the γ ray of 23.87 keV. The splitting has the sign of eQVzz, for the excited level's tabulated quadrupole moment Q of −132 mb (Stone, IAEA, INDC(NDS)-0833, 2021). A site's number counts its element's sites in the structure's order.", "The isomer shift is against CaSnO₃ or SnO₂, from the density at the nucleus by a straight line that is fitted to the measured shifts of 27 sites. How well it ranks similar crystals hasn't been tested.", "Spin–orbit coupling is left out, which can move the gradients at and beside Pt and Sn. In our tests it moved some heavy elements' by next to nothing, and Bi's in Bi₂Se₃ by over half.", "The remaining notes are on the crystal's structure and ground state.", "r²SCAN puts grey tin, the reference for Sn, about 0.1 eV per atom too far below white tin, the metal (against the real difference in Mehl et al., arXiv:2010.07168). So a metal's formation energy can be about 0.1 eV too high for each Sn atom, as our fit to measured intermetallics also finds, with a wide scatter. That changes its energy above the hull only where elemental Sn is a competing phase."], "caution": "The crystal's structure or ground state is in some doubt; see the notes after the results.", "values": {"sites": {"Sn1": {"isomer_shift_mm_per_s": 1.91, "quadrupole_splitting_mm_per_s": 0.91, "Vzz_1e21_V_per_m2": -11.0, "asymmetry": 0, "Vzz_axis": "along c (towards a neighbouring Pt)"}, "Sn2": {"isomer_shift_mm_per_s": 2.11, "quadrupole_splitting_mm_per_s": -1.65, "Vzz_1e21_V_per_m2": 19.3, "asymmetry": 0.48, "Vzz_axis": "at right angles to c"}}, "mean_isomer_shift_mm_per_s": 2.05}, "structure": {"cell": {"a": 4.868, "c": 10.713}, "sites": [["Y", "2a", 0, 0, 0], ["Pt", "2a", 0, 0, 0.3096], ["Sn", "2a", 0, 0, 0.5496], ["Sn", "4b", 0, 0.5, 0.2174]], "relaxed_in": "r²SCAN", "starting_structure": "a guess, made by putting other elements into a known structure and scaling its cell"}, "ground_state": {"method": "r²SCAN", "program": "dft", "energy_above_hull_meV_per_atom": 268, "magnetic_order": "none"}, "notes_on_the_results": {"notes": ["By Löwdin's projections, Sn1's valence shell holds 1.41 s and 2.91 p electrons, of which the p orbital along the axis of Vzz holds 1.03 electrons, and the two across it 0.94 each on average; Sn2's valence shell holds 1.49 s and 2.68 p electrons, of which the p orbital along the axis of Vzz holds 0.73 electrons, and the two across it 0.97 each on average. These counts move charge from anions to cations, so they compare only between sites with like neighbours, and to about 0.03 electron. In our tests such counts followed large changes of a gradient, but not always those of about 10%. In a few test crystals an s electron was worth about +3.6 mm/s of shift, and a p electron −0.4.", "The remaining notes are on the crystal's structure and ground state.", "The crystal's relaxation moved far from the starting structure."]}, "run_times": {"this_property": ["r²SCAN single point with electric field gradients, 2 runs (5 atoms): 29 s (1,600 k-points) and 38 s (3,200 k-points) on 4 vCPUs (AMD EPYC).", "r²SCAN single point (5 atoms, 800 k-points): 24 s on 4 vCPUs (AMD EPYC).", "Together these used 6.1 vCPU-minutes."]}}